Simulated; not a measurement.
{"formula": "La2MgCu3", "space_group": "P-3m1", "property": "electric field gradients and quadrupole couplings", "method": {"name": "r²SCAN", "program": "dft", "known_error": "In our tests on 74 crystals, 83 quadrupole couplings of various elements lay typically 10% from the measured ones, and within 25% four times in five, though small ones can be far off."}, "caution": "Some of these results are doubtful; see the notes after them.", "values": {"sites": null}, "structure": {"cell": {"a": 4.958, "c": 12.211}, "sites": [["La", "1a", 0, 0, 0], ["La", "1b", 0, 0, 0.5], ["La", "2d", "1/3", "2/3", 0.1835], ["Mg", "2d", "1/3", "2/3", 0.6577], ["Cu", "2c", 0, 0, 0.2501], ["Cu", "2d", "1/3", "2/3", 0.4314], ["Cu", "2d", "1/3", "2/3", 0.8827]], "relaxed_in": "r²SCAN", "starting_structure": "a guess, made by putting other elements into a known structure and scaling its cell"}, "ground_state": {"method": "r²SCAN", "program": "dft", "energy_above_hull_meV_per_atom": 83, "magnetic_order": "none"}, "notes_on_the_results": {"notes": ["The gradients are for atoms at rest. Vzz is the tensor's principal value of largest size, in 10²¹ V/m², and η its asymmetry. C_Q is the size of eQVzz/h, for ⁶³Cu, which has spin 3/2 and Q = −220 mb (Stone, IAEA, INDC(NDS)-0833, 2021). A site's number counts its element's sites in the structure's order. None is given as a value, since a gradient at Cu didn't settle.", "At Cu1, Vzz = +1.64 along c (towards a neighbouring La) and η = 0, so ⁶³Cu has C_Q = 8.71 MHz and its NQR line at 4.36 MHz.", "The gradient at Cu2 didn't settle, since its Vzz of about −0.19 changes by 0.07 on a coarser mesh of k-points.", "At Cu3, Vzz = −2.78 along c (towards a neighbouring Mg) and η = 0, so ⁶³Cu has C_Q = 14.8 MHz and its NQR line at 7.40 MHz.", "By Löwdin's projections, Cu1's d orbitals hold 9.71 electrons, and dxy + dx²−y² − (dxz + dyz)/2 − dz² is +0.02, with z along the axis of Vzz; Cu3's d orbitals hold 9.72 electrons, and dxy + dx²−y² − (dxz + dyz)/2 − dz² is −0.02, with z along the axis of Vzz. These counts move charge from anions to cations, so they compare only between sites with like neighbours, and to about 0.03 electron. A positive imbalance makes Vzz more positive, but uneven p orbitals, which aren't counted, often outweigh it.", "Vzz at other sites: La1 −1.03, La2 +3.17, La3 +6.85, Mg −0.84.", "At another element's site that isn't called unsure, a coarser mesh of k-points may change the gradient by up to a quarter, or by 0.04 × 10²¹ V/m² where it is small.", "The remaining notes are on the crystal's structure and ground state.", "The crystal's relaxation moved far from the starting structure."]}, "run_times": {"this_property": ["r²SCAN single point with electric field gradients (12 atoms, 882 k-points): 21 s on 16 vCPUs (AMD EPYC).", "r²SCAN single point with electric field gradients (12 atoms, 400 k-points): 36 s on 4 vCPUs (AMD EPYC).", "r²SCAN single point (12 atoms, 400 k-points): 33 s on 4 vCPUs (AMD EPYC).", "Together these used 10 vCPU-minutes."]}}